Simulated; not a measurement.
{"formula": "Ca2Pt3GaSi4", "space_group": "P-4m2", "property": "plasma frequency and Fermi velocity", "method": {"name": "r²SCAN", "program": "The DFT code and BoltzTraP2 26.3.1", "known_error": "In our tests on 28 metals, its plasma frequencies missed the measured ones by 13% in the median and were mostly too high, most of all in the magnets Fe and FeSn, at 1.7 and 2.6 times the measured."}, "notes": ["BoltzTraP2 interpolated the bands from 720 irreducible k-points. The sums over the Fermi surface are at 300 K, without spin–orbit coupling. The plasma frequency is Drude's, unscreened. All electrons are taken to have one mean free path λ, which isn't calculated. Correlations that make electrons heavier are left out."], "structure": {"cell": {"a": 4.141, "c": 10.21}, "sites": [["Ca", "2g", 0, 0.5, 0.252], ["Pt", "1a", 0, 0, 0], ["Pt", "2g", 0, 0.5, 0.6239], ["Ga", "1b", 0.5, 0.5, 0], ["Si", "1c", 0.5, 0.5, 0.5], ["Si", "1d", 0, 0, 0.5], ["Si", "2g", 0, 0.5, 0.858]], "relaxed_in": "r²SCAN", "starting_structure": "a calculated one from the Alexandria database"}, "values": {"plasma_frequency_eV": 5.28, "rms_fermi_velocity_1e5_m_per_s": 7.4, "resistivity_times_mean_free_path_1e-16_ohm_m2": 13.4, "lowest_plasma_frequency_eV": 3.84, "highest_plasma_frequency_eV": 5.86, "resistivity_times_mean_free_path_along_best_axis_1e-16_ohm_m2": 11.2, "resistivity_times_mean_free_path_along_worst_axis_1e-16_ohm_m2": 22.2}, "ground_state": {"method": "r²SCAN", "program": "dft", "energy_above_hull_meV_per_atom": 6, "magnetic_order": "none"}, "notes_on_the_results": {"notes": ["The plasma frequency is 5.86 eV in the ab plane and 3.84 along c, with a root mean square of 5.28. On their own k-mesh, these sums have 0.34 states per eV and atom at the Fermi level.", "The resistivity times λ is 11.2 × 10⁻¹⁶ Ω m² in the ab plane and 22.2 along c, with a harmonic mean of 13.4."]}, "run_times": {"this_property": ["r²SCAN single point with band energies (10 atoms, 256 k-points, bands at 50 k-points): 24 s on 4 vCPUs (AMD EPYC).", "r²SCAN single point with band energies, 6 runs (10 atoms, 256 k-points): from 12 s (bands at 126 k-points) to 33 s (bands at 320 k-points) on 16 vCPUs (AMD EPYC), summing to 2.1 min.", "BoltzTraP2, band interpolation and Boltzmann transport, 4 runs (10 atoms, 6 bands): from 5 s (50 irreducible k-points) to 8 s (720 irreducible k-points) on 4 vCPUs (AMD EPYC), summing to 26 s.", "Together these used 37 vCPU-minutes."]}}